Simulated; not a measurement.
{"formula": "LiMoO2(PO4)", "space_group": "P2_1/c", "property": "dielectric response", "method": {"name": "r²SCAN perturbation theory, at 0 K", "program": "dft", "known_error": "In our tests against measurements, in r²SCAN, electronic permittivities under 5, in transition metals' compounds, were typically 10% off (4 crystals), and static ones under 20 were 4% off (85, mostly measured at room temperature)."}, "notes": ["The indices and the reflectance, at normal incidence, hold well below the gap and above the vibrations, and the polarisability is by Clausius and Mossotti's relation. A single permittivity is a mean over directions, and the single index and the reflectance follow from the mean electronic permittivity. The principal indices are listed lowest first, and the birefringence is their spread.", "Tensors have x along a and y in the plane of a and b, and a Born tensor is that of the atom at its site's listed position, with a row for each direction of the field. An element's sites are numbered in the structure's order.", "The listed frequencies are harmonic, at Γ and transverse, with each degenerate set given once. Stability away from Γ wasn't calculated.", "The remaining notes are on the crystal's structure and ground state.", "In a wide-gap oxide of Ti, V, Nb, Ta, Mo or W, the gap in r²SCAN is typically 0 to 15% below the measured edge of absorption, by our tests."], "values": {"static_permittivity": 9.44, "electronic_permittivity": 3.18, "ionic_permittivity": 6.26, "refractive_index": 1.78, "principal_refractive_indices": [1.7, 1.773, 1.876], "birefringence": 0.176, "reflectance_below_the_gap": 0.079, "electronic_polarisability_Å3_per_formula_unit": 11.3, "static_permittivity_tensor": [[12.1, 0, 0.38], [0, 7.6, 0], [0.38, 0, 8.58]], "electronic_permittivity_tensor": [[3.5, 0, 0.07], [0, 2.89, 0], [0.07, 0, 3.16]], "born_charges_e": [{"site": "Li", "mean": 1.26, "tensor": [[1.04, 0.09, 0.07], [0, 1.25, 0.02], [0.2, 0.03, 1.49]]}, {"site": "Mo", "mean": 5.09, "tensor": [[6.15, 0.24, 0.02], [0, 4.05, -0.59], [0.36, -0.63, 5.06]]}, {"site": "P", "mean": 4.28, "tensor": [[5.53, -0.22, 0.49], [-0.23, 3.33, 1.06], [-0.23, -0.22, 3.99]]}, {"site": "O1", "mean": -2.02, "tensor": [[-3.63, 0.7, 0.14], [0.55, -1.4, 0.12], [0.25, -0.01, -1.03]]}, {"site": "O2", "mean": -1.49, "tensor": [[-0.98, -0.05, -0.55], [-0.04, -0.75, 0.03], [-0.73, -0.1, -2.75]]}, {"site": "O3", "mean": -1.99, "tensor": [[-1.36, 0.23, 0.24], [0.12, -2.83, -1.15], [0.23, -1.06, -1.78]]}, {"site": "O4", "mean": -1.06, "tensor": [[-0.76, 0.11, 0.16], [0.17, -1.55, -0.61], [0.14, -0.62, -0.86]]}, {"site": "O5", "mean": -1.87, "tensor": [[-1.31, 0.08, -0.13], [0.06, -1.05, -0.27], [0.12, 0.1, -3.25]]}, {"site": "O6", "mean": -2.2, "tensor": [[-4.68, -0.58, -0.44], [-0.65, -1.05, -0.05], [-0.36, -0.15, -0.86]]}], "infrared_active_frequencies_cm-1": [67, 110, 116, 143, 148, 160, 177, 180, 191, 208, 211, 233, 247, 261, 271, 281, 287, 292, 299, 319, 333, 336, 348, 380, 382, 390, 411, 415, 417, 442, 447, 469, 481, 561, 563, 574, 579, 646, 655, 865, 866, 940, 941, 972, 980, 999, 1000, 1024, 1043, 1134, 1141], "permittivity_that_each_adds": [0.43, 0.03, 0.07, 0.17, 0.19, 0.21, 0.01, 0.01, 0.07, 0.37, 0.0, 0.03, 0.68, 0.25, 0.16, 0.01, 0.07, 0.88, 0.06, 0.4, 0.0, 0.07, 0.01, 0.0, 0.01, 0.35, 0.06, 0.04, 0.39, 0.03, 0.1, 0.04, 0.01, 0.0, 0.04, 0.03, 0.01, 0.03, 0.01, 0.0, 0.23, 0.34, 0.0, 0.04, 0.06, 0.01, 0.0, 0.1, 0.12, 0.0, 0.0], "other_optical_frequencies_cm-1": [60, 85, 94, 117, 127, 130, 136, 143, 147, 162, 172, 182, 205, 218, 223, 224, 249, 253, 270, 276, 288, 292, 295, 305, 326, 331, 388, 395, 410, 414, 439, 440, 453, 457, 491, 525, 568, 572, 575, 579, 635, 640, 905, 920, 931, 934, 978, 981, 1001, 1002, 1026, 1026, 1054, 1141], "highest_polar_longitudinal_frequency_cm-1": 1143}, "structure": {"cell": {"a": 6.343, "b": 7.617, "c": 9.323, "beta": 94.7}, "sites": [["Li", "4e", 0.0489, 0.1747, 0.4591], ["Mo", "4e", 0.2379, 0.0339, 0.8037], ["P", "4e", 0.253, 0.047, 0.1645], ["O", "4e", 0.0717, 0.5882, 0.6569], ["O", "4e", 0.159, 0.0048, 0.6231], ["O", "4e", 0.2256, 0.1801, 0.2837], ["O", "4e", 0.2279, 0.6695, 0.3738], ["O", "4e", 0.2648, 0.1404, 0.0202], ["O", "4e", 0.4602, 0.5595, 0.7007]], "relaxed_in": "r²SCAN", "starting_structure": "a measured one from the Crystallography Open Database"}, "ground_state": {"method": "r²SCAN", "program": "dft", "energy_above_hull_meV_per_atom": 0, "magnetic_order": "none"}, "notes_on_the_results": {"notes": ["Of the 6.26 that the ions add to the mean permittivity, 0.88 comes from the vibration at 292 cm⁻¹ (kinetic energy 60% O, 21% Li and 17% Mo) and 0.68 from that at 247 cm⁻¹ (62% O and 30% Mo). The lowest vibration that adds 0.1 or more is at 67 cm⁻¹ (46% Mo and 40% O), and adds 0.43. The polar vibrations' mean frequency, weighted by what each adds and taken over inverse squares, is 185 cm⁻¹.", "The lowest optical vibration's kinetic energy is 51% O and 37% Mo, and the highest one's 64% O and 35% P.", "The structure's symmetry forbids piezoelectricity."]}, "run_times": {"this_property": ["r²SCAN DFPT Γ-point phonons, permittivity and Born charges with their ground state (36 atoms, 24 k-points, further k-points of its own for the field's response): 3.4 min on 16 vCPUs (Intel Xeon)."]}}